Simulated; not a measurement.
{"formula": "Rb3Na3CdBr8", "space_group": "R-3m", "property": "orbital make-up of the electronic states", "method": {"name": "r²SCAN+rVV10, with Löwdin's projections of the states", "program": "our DFT code", "known_error": "In our tests on 61 crystals, our DFT code and VASP agreed within 0.05 eV on a centre and 1 point on a share nine times in ten, but another choice of orbitals often changes a share by 10 to 60% of itself, and typically moves a centre by 0.1 eV, or by 0.3 for an early metal's d and 0.7 for a metal's p."}, "notes": ["Our DFT code projects the states on free atoms' orbitals, made orthogonal by Löwdin's method, and our own script averages over energy, so counts and shares are approximate.", "A shell's centre is the mean energy of the middle 80% of its filled states, over all its element's atoms, and its marks are the means around their 10% and 90% points. Its count includes its share of the bonds, so a formally empty shell has one too.", "In our tests against measurement (in arXiv:1505.05245 and arXiv:2007.11150), r²SCAN put the d states of Zn and Cd 1.6 to 3.2 eV too high.", "Energies are from the valence-band top, and states are counted down to −17 eV. A shell may have gaps between its marks, so its centre is a mean and needn't be a level. Weight in a distant band can pull a mark far out, and the centre too.", "The shares of the highest filled and the lowest empty state are means over any states that are degenerate with them. Those within 0.3 eV can differ, since a flatter band nearby can outweigh that state.", "These states are calculated without spin–orbit coupling, which would split Br 4p and Rb 4p.", "The remaining notes are on the crystal's structure and ground state.", "The gap of a halide in r²SCAN+rVV10 is typically 25 to 35% too narrow, by our tests."], "caution": "Some of these results are doubtful; see the notes after them.", "values": {"filled_shells": {"Rb 4p": {"electrons_per_atom": 6.0, "centre_eV": -9.06, "lower_mark_eV": -9.2, "upper_mark_eV": -9.0}, "Cd 4d": {"electrons_per_atom": 10.0, "centre_eV": -6.65, "lower_mark_eV": -6.7, "upper_mark_eV": -6.6}, "Br 4p": {"electrons_per_atom": 5.7, "centre_eV": -0.81, "lower_mark_eV": -1.8, "upper_mark_eV": -0.2}}, "shares_within_0.3_eV_of_the_valence_band_top_percent": {"Br 4p": 97, "Cd 4d": 2, "the rest": 1}, "shares_within_0.3_eV_of_the_conduction_band_bottom_percent": {"Br 4p": 19, "the rest": 81}, "shares_of_the_highest_filled_state_percent": {"Br 4p": 96, "Cd 4d": 3}, "shares_of_the_lowest_empty_state_percent": {"Br 4p": 15, "the rest": 85}}, "structure": {"cell": {"a": 8.608, "c": 23.338}, "sites": [["Rb", "9d", 0.5, 0, 0.5], ["Na", "9e", 0.5, 0, 0], ["Cd", "3a", 0, 0, 0], ["Br", "6c", 0, 0, 0.2635], ["Br", "18h", 0.1577, 0.8423, 0.0664]], "relaxed_in": "r²SCAN+rVV10", "starting_structure": "a calculated one from the Alexandria database"}, "ground_state": {"method": "r²SCAN+rVV10", "program": "our DFT code", "energy_above_hull_meV_per_atom": 42, "magnetic_order": "none"}, "notes_on_the_results": {"notes": ["The highest energy at which Rb 4p holds most of the states is −8.89 eV, and the next band begins 2.15 eV above that.", "The rest of the states lies in shells that aren't named, such as most elements' outer s, or in no orbital, as between the atoms. At the conduction-band bottom it is so large that the named shells are a poor description. Most metals' empty p shells aren't projected on, so their neighbours' counts and shares take in part of that weight."]}, "run_times": {"this_property": ["Our DFT code, r²SCAN+rVV10 single point with density of states (15 atoms, 4×4×4 k-mesh, 8×8×8 k-mesh for the density of states): 31 s on 16 vCPUs (Intel Xeon)."]}}